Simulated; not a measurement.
{"formula": "BaCu2Se2", "space_group": "Pnma", "property": "point defect", "of": {"defect": "Ba vacancy"}, "method": {"name": "HSE06 supercell at one k-point, with the atoms held where r²SCAN left them after a search in PBEsol, and corrected for its size", "program": "VASP 6.6.1, with our DFT code for the band gap and the permittivities, and pydefect 0.10.1 for the correction"}, "notes": ["Charges from +2 to −2 were calculated, in a supercell of 60 atoms whose images lie 9.6 Å apart. There, at one mean-value k-point, away from Γ, VASP relaxed 20 defect structures with PBEsol, and then, with r²SCAN, the best at each charge that the defect held. A relaxation stops, often at its first step in the second functional, once it is predicted to gain under 4 meV more in the first or 8 meV in the second, and that gain is counted. One that runs out of steps may have up to 50 meV left. The size correction (after Kumagai and Oba) uses a static permittivity of 15.8 to 17.5 by axis.", "At a charge of 0 or above, the vacancy's holes can bond the anions around it in many ways. So further starting structures brought those anions together, or moved one towards the empty site. The most promising new structures, if any, were also relaxed in r²SCAN, and count where it finds them clearly lower. A still lower one isn't ruled out.", "A shallow level's depth isn't the hybrid's own, since the model takes its mass and permittivity from the study in r²SCAN.", "The remaining notes are on the crystal's structure and ground state.", "r²SCAN puts Cu's and Ag's filled d levels too high, so such a compound's gap is typically 0.6 to 1.1 eV too narrow, and can close."], "caution": "Some of these results are doubtful; see the notes after them.", "structure": {"cell": {"a": 9.576, "b": 4.198, "c": 10.783}, "sites": [["Ba", "4c", 0.2414, 0.25, 0.1772], ["Cu", "4c", 0.0555, 0.25, 0.8885], ["Cu", "4c", 0.0783, 0.25, 0.4572], ["Se", "4c", 0.341, 0.25, 0.4608], ["Se", "4c", 0.4788, 0.25, 0.8309]], "relaxed_in": "r²SCAN", "starting_structure": "a measured one from the Crystallography Open Database"}, "values": {"host_band_gap_eV": 1.69, "stable_charges": [0, -1, -2], "transition_levels": [{"charges": "0/-1", "above_valence_band_eV": 0.03, "below_conduction_band_eV": 1.66, "kind": "shallow acceptor"}, {"charges": "-1/-2", "above_valence_band_eV": 0.1, "below_conduction_band_eV": 1.59, "kind": "shallow acceptor"}]}, "ground_state": {"method": "r²SCAN", "program": "our DFT code", "energy_above_hull_meV_per_atom": 1, "magnetic_order": "none"}, "notes_on_the_results": {"notes": ["VASP then ran HSE06 on two of the defect's structures and on the perfect cell, with the atoms held. Those are the states that were stable in r²SCAN or might become so, and the hybrid hasn't tested any other charge. The valence-band top is the perfect cell's highest level, moved by r²SCAN's step from its k-point to the true top, and the gap of 1.7 eV is HSE06's by our DFT code.", "As the Fermi level rises through the gap, the defect's charge goes from 0 to −1, then −2. (0/−1) is shallow: no deeper state of its hole was found, and a hydrogen-like model with a calculated band mass of 0.51 free-electron masses binds it by roughly 0.025 eV. (−1/−2) is shallow: no deeper state of its hole was found, and a hydrogen-like model with a calculated band mass of 0.51 free-electron masses binds it by roughly 0.1 eV. No positive state was found to be stable in the gap.", "Counting from the valence-band top, the study from r²SCAN's energies, in the same gap, has (0/−1) shallow, about 0.025 eV from the valence-band top by a hydrogen-like model; (−1/−2) shallow, about 0.1 eV from the valence-band top by a hydrogen-like model.", "At a charge of −2, its 7 nearest Se (at first 3.20 to 3.41 Å away) move by under 0.05 Å on average, and its 9 nearest Cu (at first 3.40 to 3.66 Å away) move about 0.1 Å inwards.", "In HSE06 some of the charge is in a band at a charge of −1, so that state is left out.", "These further numbers aren't settled. A state at a charge of −1 isn't counted, since some of the charge is in a band. If it is counted, then by HSE06's own states, at −1 and −2, (−1/−2) lies 0.18 eV above the valence-band top. The energy of so spread a hole depends on the cell. At its one k-point, the perfect crystal's highest filled level lies 0.22 eV below the valence-band top, and the hole gains up to 0.10 eV by exchange with itself.", "The remaining notes are on the crystal's structure and ground state.", "An estimate puts this formula's other structure higher. It rests on a stored DFT result in our DFT code's r²SCAN+D3, shifted by a fit to the scale of our DFT code's r²SCAN. Only the shift depends on a structure that a learned potential relaxed."], "on_the_method": {"known_error": "This sort of defect wasn't checked systematically, but donors' levels deeper than 0.1 eV were 0.3 eV from measured ones on average, and anion vacancies' 0.5 eV."}}, "run_times": {"this_property": ["Our DFT code, r²SCAN single point (20 atoms, 24 k-points): 17 s on 4 vCPUs (AMD EPYC).", "Our DFT code, HSE06 single point (20 atoms, 63 k-points): 2.5 min on 32 vCPUs (AMD EPYC).", "Our DFT code, r²SCAN single point with band energies (20 atoms, 63 k-points, bands at 4 k-points): 33 s on 4 vCPUs (AMD EPYC).", "Our DFT code, r²SCAN DFPT Γ-point phonons, permittivity and Born charges with their ground state (20 atoms, 60 k-points, 220-point k-mesh for the density and further k-points of its own for the field's response): 11 min on 16 vCPUs (AMD EPYC).", "pydefect, finite-size charge corrections, 10 runs: 2 to 3 s each on 4 vCPUs, summing to 25 s.", "Its runs, timed or not, include those on the perfect crystal, and the semilocal search for the defect's structures."]}}